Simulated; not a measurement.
{"material": "amorphous Mg₀.₈Ga₀.₂O₁.₁ on Si", "family": "amorphous insulators on silicon, germanium and other cubic channels", "design": {"channel": "Si", "host": "Mg", "guest": "Ga", "share": 0.2, "nitrogen": 0}, "what": "one cell of amorphous Mg₀.₈Ga₀.₂O₁.₁", "formula": "Ga12Mg48O66", "method": "Quenched from the melt with the learned potential PET-MAD, which also gave the vibrations, and relaxed with its cell in r²SCAN (our DFT code). The gap with vibrations is from one snapshot, so its difference from the gap at rest is noisy. A gap is at Γ. It passes over one filled level for every 20 anions, and up to as many empty ones that are spread over fewer than ten atoms. The optical permittivity is from r²SCAN in VASP.", "check_against_measurements": {"summary": "This method failed its check, against internal photoemission from one group on 12 channels and photoemission from seven groups on silicon. Between channels, a change in the insulator's conduction edge over the channel's valence edge was 0.68 eV off (root mean square), where 0.5 was allowed and predicting no change gives 0.70. A change of insulator was 0.69 eV off for electrons, against 0.64, and 0.87 for holes, against 0.92. Without silica, both were about twice as far off as predicting no change. Against internal photoemission, the conduction edges of insulators other than silica lay 0.5 eV too low on silicon, on average, and 0.5 eV too high on germanium. Barriers for holes were 0.7 eV too high on average, and Al₂O₃'s and HfO₂'s on silicon 0.9 to 2.3 eV too high. Nine of the alloy channels weren't compared, SiGe among them. The channel's gap, which the barrier for electrons subtracts, is unchecked, as are the density, the permittivity and the bonds.", "properties": {}}, "caveats": ["By our own rule, a cell is partly crystallised if its cations' strongest Bragg peak is over half a perfect crystal's. Glassy ones have 0.15 to 0.4 of it, and some lie between.", "The hybrid's gaps of these glasses can miss those of real films by about 2 eV either way. Silica's is 9.9 eV against a measured 8.9 (Afanas'ev and Stesmans, 2000)."], "quench_ps": 14.7, "partly_crystallised": false, "density_g_cm3": 3.402, "optical_permittivity_zz": 3.011, "gap_ev": {"r2scan": 3.043, "hse06": 4.059, "dielectric_dependent_pbe0": 5.577, "dielectric_dependent_pbe0_with_vibrations": 5.224}, "cations": {"Ga": {"anions_around": 4.083, "median_bond_angstrom": 1.866}, "Mg": {"anions_around": 4.438, "median_bond_angstrom": 2.011}}, "largest_force_left_ev_angstrom": 0.056, "structure_from_learned_potential": {"lattice_angstrom": [[11.442, 0.0, 0.0], [0.0, 11.442, 0.0], [0.0, 0.0, 11.442]], "sites_fractional": [["Mg", 0.1316, 0.4545, 0.4618], ["O", 0.8143, 0.8454, 0.0936], ["O", 0.6598, 0.6589, 0.7578], ["O", 0.099, 0.3275, 0.1168], ["O", 0.8593, 0.8347, 0.837], ["Mg", 0.5867, 0.2159, 0.5871], ["Mg", 0.936, 0.3058, 0.4049], ["Mg", 0.2802, 0.5062, 0.6495], ["O", 0.4166, 0.5774, 0.9458], ["Ga", 0.6005, 0.9925, 0.6533], ["Mg", 0.9127, 0.9298, 0.982], ["O", 0.1318, 0.1094, 0.2194], ["O", 0.2993, 0.7578, 0.0847], ["Mg", 0.3613, 0.9633, 0.749], ["O", 0.9047, 0.4651, 0.4647], ["Ga", 0.1514, 0.7341, 0.0062], ["Mg", 0.8142, 0.9979, 0.7676], ["O", 0.4437, 0.1747, 0.1852], ["Mg", 0.1749, 0.3441, 0.9504], ["Ga", 0.7073, 0.469, 0.1972], ["Ga", 0.1181, 0.0059, 0.8809], ["Ga", 0.4287, 0.757, 0.5708], ["O", 0.8018, 0.5868, 0.9642], ["Mg", 0.0716, 0.5593, 0.7942], ["Mg", 0.3081, 0.5199, 0.3291], ["O", 0.5354, 0.9443, 0.0709], ["O", 0.9111, 0.9697, 0.6265], ["Mg", 0.0378, 0.4813, 0.1791], ["Mg", 0.847, 0.5949, 0.3592], ["O", 0.1069, 0.4969, 0.6295], ["Ga", 0.3909, 0.8742, 0.0187], ["O", 0.9271, 0.6319, 0.7423], ["Mg", 0.9438, 0.8057, 0.6845], ["O", 0.1722, 0.6732, 0.8634], ["O", 0.5949, 0.7425, 0.9776], ["O", 0.6824, 0.0659, 0.2498], ["O", 0.5794, 0.4082, 0.9057], ["Mg", 0.1734, 0.9634, 0.1375], ["Mg", 0.8663, 0.4368, 0.8897], ["Mg", 0.5688, 0.7979, 0.8179], ["Mg", 0.9563, 0.5917, 0.578], ["O", 0.8411, 0.2816, 0.9575], ["Mg", 0.9747, 0.2137, 0.8772], ["Mg", 0.8288, 0.2606, 0.656], ["Mg", 0.7258, 0.4216, 0.4771], ["O", 0.2734, 0.3929, 0.788], ["O", 0.1282, 0.0366, 0.5016], ["O", 0.929, 0.7271, 0.2917], ["O", 0.3398, 0.3057, 0.0105], ["O", 0.4931, 0.8657, 0.6694], ["O", 0.625, 0.1751, 0.993], ["O", 0.9827, 0.2243, 0.7007], ["Mg", 0.5221, 0.2918, 0.0772], ["Mg", 0.7704, 0.2021, 0.0913], ["O", 0.8238, 0.6959, 0.5155], ["O", 0.6183, 0.5052, 0.5736], ["O", 0.1359, 0.5451, 0.3153], ["O", 0.8826, 0.2484, 0.2537], ["Mg", 0.567, 0.6438, 0.3088], ["O", 0.5817, 0.5572, 0.1409], ["Mg", 0.168, 0.8794, 0.5692], ["O", 0.6737, 0.9747, 0.5123], ["Mg", 0.413, 0.6141, 0.112], ["Mg", 0.6059, 0.571, 0.9699], ["Mg", 0.4073, 0.4187, 0.8934], ["O", 0.7028, 0.144, 0.6998], ["Mg", 0.3178, 0.1457, 0.96], ["Mg", 0.6116, 0.8758, 0.392], ["O", 0.3325, 0.1571, 0.4065], ["Ga", 0.1969, 0.1865, 0.4874], ["O", 0.9598, 0.0413, 0.8556], ["O", 0.3018, 0.0031, 0.0417], ["O", 0.9093, 0.9726, 0.368], ["O", 0.3596, 0.3884, 0.2442], ["O", 0.8644, 0.5158, 0.1916], ["O", 0.4144, 0.1056, 0.8299], ["O", 0.1011, 0.2932, 0.4226], ["Mg", 0.3643, 0.2348, 0.7176], ["O", 0.1701, 0.8639, 0.2798], ["Mg", 0.9207, 0.8137, 0.4387], ["Mg", 0.4813, 0.4224, 0.5263], ["Mg", 0.6726, 0.6626, 0.579], ["Mg", 0.0767, 0.0009, 0.3461], ["O", 0.7689, 0.3847, 0.7512], ["O", 0.5752, 0.2965, 0.4333], ["O", 0.0581, 0.6483, 0.1019], ["Ga", 0.8027, 0.6832, 0.8359], ["Mg", 0.6889, 0.274, 0.8672], ["O", 0.6434, 0.7891, 0.253], ["Ga", 0.5294, 0.0443, 0.2024], ["O", 0.1495, 0.1639, 0.9165], ["O", 0.3995, 0.8402, 0.8654], ["Ga", 0.0053, 0.1943, 0.164], ["O", 0.36, 0.6541, 0.6697], ["O", 0.7989, 0.2331, 0.4852], ["O", 0.048, 0.7639, 0.5519], ["Ga", 0.3973, 0.0213, 0.4616], ["Mg", 0.0525, 0.0753, 0.6579], ["O", 0.3256, 0.8689, 0.4955], ["Mg", 0.1135, 0.335, 0.7089], ["O", 0.908, 0.0744, 0.0981], ["O", 0.3182, 0.4616, 0.4902], ["Mg", 0.3386, 0.6811, 0.8386], ["O", 0.1801, 0.9592, 0.7366], ["Mg", 0.8825, 0.6771, 0.1207], ["Mg", 0.8286, 0.972, 0.2185], ["Mg", 0.5577, 0.049, 0.9143], ["Mg", 0.4423, 0.2701, 0.329], ["Mg", 0.826, 0.048, 0.4992], ["Mg", 0.0931, 0.7066, 0.2685], ["O", 0.2158, 0.2098, 0.6425], ["Mg", 0.2609, 0.2684, 0.1759], ["O", 0.3942, 0.6588, 0.2819], ["O", 0.663, 0.3163, 0.1832], ["Mg", 0.3347, 0.8172, 0.3137], ["Ga", 0.6548, 0.8178, 0.0988], ["O", 0.4674, 0.0828, 0.5954], ["O", 0.4619, 0.9511, 0.3265], ["O", 0.4949, 0.3339, 0.6747], ["Mg", 0.7095, 0.2223, 0.3261], ["O", 0.5505, 0.7308, 0.4713], ["O", 0.0383, 0.4049, 0.8639], ["O", 0.0885, 0.8908, 0.9996], ["O", 0.6879, 0.527, 0.3486], ["O", 0.6477, 0.9527, 0.8064], ["Mg", 0.6183, 0.4613, 0.7356]]}, "structure_after_r2scan": {"lattice_angstrom": [[11.243, 0.049, -0.075], [0.049, 11.261, 0.055], [-0.075, 0.055, 11.795]], "sites_fractional": [["Mg", 0.1143, 0.4631, 0.4611], ["O", 0.8091, 0.8442, 0.0934], ["O", 0.6603, 0.6624, 0.7538], ["O", 0.0966, 0.3309, 0.1145], ["O", 0.867, 0.8351, 0.8409], ["Mg", 0.5889, 0.2129, 0.576], ["Mg", 0.9412, 0.3036, 0.4014], ["Mg", 0.2857, 0.4998, 0.6432], ["O", 0.4052, 0.5776, 0.9528], ["Ga", 0.6035, 0.9855, 0.6483], ["Mg", 0.9044, 0.9348, 0.9877], ["O", 0.1349, 0.1157, 0.2179], ["O", 0.2937, 0.7572, 0.0819], ["Mg", 0.3572, 0.9621, 0.751], ["O", 0.9199, 0.4709, 0.4563], ["Ga", 0.1461, 0.7357, 0.0034], ["Mg", 0.8181, 0.9948, 0.7643], ["O", 0.4389, 0.1713, 0.1928], ["Mg", 0.1697, 0.3432, 0.9573], ["Ga", 0.7059, 0.4676, 0.197], ["Ga", 0.1062, 0.0083, 0.8791], ["Ga", 0.4269, 0.7524, 0.5744], ["O", 0.8048, 0.5898, 0.9608], ["Mg", 0.073, 0.5581, 0.7866], ["Mg", 0.3029, 0.5173, 0.3299], ["O", 0.5309, 0.9417, 0.0761], ["O", 0.9243, 0.9678, 0.6331], ["Mg", 0.0366, 0.483, 0.1817], ["Mg", 0.8461, 0.6045, 0.3528], ["O", 0.1085, 0.4951, 0.6293], ["Ga", 0.3863, 0.8737, 0.0176], ["O", 0.9257, 0.6337, 0.7364], ["Mg", 0.9701, 0.8099, 0.7022], ["O", 0.1622, 0.6792, 0.862], ["O", 0.5979, 0.7454, 0.9733], ["O", 0.6851, 0.0652, 0.2457], ["O", 0.5771, 0.417, 0.899], ["Mg", 0.171, 0.9673, 0.1358], ["Mg", 0.871, 0.4395, 0.9009], ["Mg", 0.568, 0.7994, 0.8179], ["Mg", 0.9539, 0.6002, 0.5754], ["O", 0.8458, 0.2847, 0.9778], ["Mg", 0.9687, 0.2214, 0.8735], ["Mg", 0.8281, 0.2614, 0.6565], ["Mg", 0.7389, 0.4219, 0.4697], ["O", 0.28, 0.3899, 0.7832], ["O", 0.1348, 0.0391, 0.4986], ["O", 0.9249, 0.7459, 0.2906], ["O", 0.3393, 0.3036, 0.0107], ["O", 0.4889, 0.8624, 0.672], ["O", 0.6189, 0.1751, 0.9966], ["O", 0.9848, 0.224, 0.7021], ["Mg", 0.5116, 0.287, 0.0873], ["Mg", 0.7656, 0.1918, 0.1012], ["O", 0.8192, 0.6931, 0.5019], ["O", 0.6407, 0.4972, 0.5765], ["O", 0.1304, 0.5503, 0.3149], ["O", 0.883, 0.2533, 0.2553], ["Mg", 0.5615, 0.638, 0.3056], ["O", 0.5791, 0.5586, 0.1379], ["Mg", 0.1671, 0.8799, 0.5639], ["O", 0.6795, 0.9489, 0.5151], ["Mg", 0.402, 0.6055, 0.116], ["Mg", 0.5997, 0.5735, 0.9714], ["Mg", 0.4037, 0.4197, 0.8967], ["O", 0.7162, 0.125, 0.6648], ["Mg", 0.3145, 0.1465, 0.9503], ["Mg", 0.6132, 0.8605, 0.3941], ["O", 0.3374, 0.158, 0.4066], ["Ga", 0.205, 0.1918, 0.4876], ["O", 0.9446, 0.0499, 0.8672], ["O", 0.2991, 0.0078, 0.0391], ["O", 0.9093, 0.9824, 0.3789], ["O", 0.356, 0.3911, 0.2364], ["O", 0.8617, 0.523, 0.191], ["O", 0.4138, 0.106, 0.8262], ["O", 0.1076, 0.2971, 0.4198], ["Mg", 0.371, 0.237, 0.715], ["O", 0.1706, 0.8695, 0.2779], ["Mg", 0.92, 0.8194, 0.4464], ["Mg", 0.4945, 0.4266, 0.522], ["Mg", 0.676, 0.6627, 0.5803], ["Mg", 0.0785, 0.0093, 0.3454], ["O", 0.7744, 0.3713, 0.7691], ["O", 0.5767, 0.2961, 0.4278], ["O", 0.0558, 0.6502, 0.1016], ["Ga", 0.8042, 0.6851, 0.8329], ["Mg", 0.691, 0.2861, 0.8928], ["O", 0.6407, 0.7839, 0.2521], ["Ga", 0.528, 0.0385, 0.207], ["O", 0.1452, 0.1677, 0.9094], ["O", 0.3968, 0.8417, 0.8678], ["Ga", 0.0013, 0.1977, 0.162], ["O", 0.3597, 0.6507, 0.6753], ["O", 0.803, 0.2436, 0.4839], ["O", 0.0492, 0.7603, 0.5569], ["Ga", 0.3997, 0.018, 0.461], ["Mg", 0.064, 0.0815, 0.651], ["O", 0.3251, 0.8649, 0.494], ["Mg", 0.1186, 0.3327, 0.7126], ["O", 0.9082, 0.068, 0.1105], ["O", 0.3273, 0.4645, 0.4873], ["Mg", 0.3326, 0.6809, 0.839], ["O", 0.1717, 0.957, 0.7394], ["Mg", 0.8784, 0.678, 0.1116], ["Mg", 0.8332, 0.9556, 0.2292], ["Mg", 0.5567, 0.0468, 0.9146], ["Mg", 0.4407, 0.274, 0.328], ["Mg", 0.823, 0.0477, 0.5144], ["Mg", 0.0894, 0.7139, 0.2621], ["O", 0.2196, 0.2079, 0.6399], ["Mg", 0.2598, 0.2595, 0.1756], ["O", 0.3886, 0.6572, 0.2788], ["O", 0.6583, 0.3143, 0.1832], ["Mg", 0.3345, 0.8164, 0.3187], ["Ga", 0.6484, 0.8137, 0.1005], ["O", 0.4719, 0.0799, 0.5892], ["O", 0.4645, 0.9469, 0.3311], ["O", 0.5027, 0.332, 0.665], ["Mg", 0.7121, 0.2214, 0.3249], ["O", 0.5434, 0.7181, 0.4727], ["O", 0.0395, 0.4053, 0.8621], ["O", 0.0843, 0.8949, 0.9987], ["O", 0.6875, 0.5223, 0.3446], ["O", 0.6472, 0.9572, 0.8039], ["Mg", 0.6244, 0.4556, 0.7347]]}, "run_times": ["r²SCAN and HSE06 on the channel's crystal in our DFT code (8 atoms): 26 s on 16 vCPUs (Intel Xeon).", "melt, quench and vibrations of the glass with PET-MAD, 6 runs (126 atoms): 2,726 to 3,379 s each on 4 vCPUs (AMD EPYC).", "r²SCAN relaxation of the glass in our DFT code, 6 runs (126 atoms): 96 to 227 s each on 16 vCPUs (AMD EPYC).", "levels of the glass in our DFT code, once with HSE06 and twice with dielectric-dependent PBE0, 6 runs (126 atoms): 321 to 551 s each on 16 vCPUs (AMD EPYC).", "melt and quench of the insulator on the channel with PET-MAD, 10 runs (251 atoms): 647 to 2,565 s each on 16 vCPUs (AMD EPYC, Intel Xeon).", "r²SCAN relaxation of the stack in our DFT code, 10 runs (251 atoms): 92 to 632 s each on 16 vCPUs (AMD EPYC, Intel Xeon)."]}